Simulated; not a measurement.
{"formula": "Li3TaO4", "space_group": "C2/c", "property": "Raman spectrum", "method": {"name": "harmonic modes at Γ, from force constants, Born charges and Raman tensors by perturbation theory in r²SCAN, with Placzek's formula for a powder's areas at 532 nm and 300 K, off resonance", "program": "The DFT code, with our own scripts for the modes, their symmetries and their areas", "known_error": "In our tests on 40 insulators, half of 110 measured Raman lines were met within 1.4%, and nine in ten within 7%; the line of largest area was the one that is measured strongest in 8 of 10 crystals (whose spectra we took from memory), and no efficiency was set against a measured one."}, "notes": ["Strongest means of largest area. Widths aren't calculated, and a narrow line may stand taller.", "Only a few kinds of bond are examined in naming a mode's motion, so it may also stretch others.", "The values leave out spin–orbit coupling.", "The remaining notes are on the crystal's structure and ground state.", "In a wide-gap oxide of Ti, V, Nb, Ta, Mo or W, the gap in r²SCAN is typically 0 to 15% below the measured edge of absorption, by our tests."], "structure": {"cell": {"a": 8.478, "b": 8.494, "c": 9.28, "beta": 117.06}, "sites": [["Li", "8f", 0.0413, 0.1023, 0.1251], ["Li", "8f", 0.1809, 0.3767, 0.3637], ["Li", "8f", 0.1869, 0.1186, 0.8862], ["Ta", "8f", 0.0796, 0.3583, 0.6248], ["O", "8f", 0.0578, 0.3904, 0.1126], ["O", "8f", 0.0606, 0.1372, 0.6179], ["O", "8f", 0.1657, 0.3762, 0.8625], ["O", "8f", 0.1956, 0.1249, 0.3678]], "relaxed_in": "r²SCAN", "starting_structure": "a measured one from the Crystallography Open Database"}, "values": {"lines_allowed_by_symmetry": 48, "strongest_line_cm-1": 809, "strongest_line_percent_of_area": 37, "strongest_line_efficiency_1e-9_per_cm_per_sr": 160, "total_efficiency_1e-9_per_cm_per_sr": 430, "lines": [{"frequency_cm-1": 100, "symmetry": "Ag", "area_percent_of_strongest": 8, "kinetic_energy_and_motion": "Ta 91%"}, {"frequency_cm-1": 100, "symmetry": "Bg", "area_percent_of_strongest": 1, "kinetic_energy_and_motion": "Ta 83%"}, {"frequency_cm-1": 119, "symmetry": "Bg", "area_percent_of_strongest": "<1", "kinetic_energy_and_motion": "Ta 92%"}, {"frequency_cm-1": 142, "symmetry": "Ag", "area_percent_of_strongest": 2, "kinetic_energy_and_motion": "Ta 84%"}, {"frequency_cm-1": 166, "symmetry": "Bg", "area_percent_of_strongest": 1, "kinetic_energy_and_motion": "Ta 82%"}, {"frequency_cm-1": 184, "symmetry": "Ag", "area_percent_of_strongest": "<1", "kinetic_energy_and_motion": "Ta 75%"}, {"frequency_cm-1": 209, "symmetry": "Bg", "area_percent_of_strongest": 1, "kinetic_energy_and_motion": "Li 68%, O 30%"}, {"frequency_cm-1": 214, "symmetry": "Ag", "area_percent_of_strongest": 1, "kinetic_energy_and_motion": "O 75%, Li 19%"}, {"frequency_cm-1": 230, "symmetry": "Bg", "area_percent_of_strongest": "<1", "kinetic_energy_and_motion": "O 60%, Li 38%"}, {"frequency_cm-1": 247, "symmetry": "Bg", "area_percent_of_strongest": "<1", "kinetic_energy_and_motion": "Li 80%, O 19%"}, {"frequency_cm-1": 251, "symmetry": "Bg", "area_percent_of_strongest": "<1", "kinetic_energy_and_motion": "O 80%, Li 19%"}, {"frequency_cm-1": 252, "symmetry": "Ag", "area_percent_of_strongest": 4, "kinetic_energy_and_motion": "Li 78%, O 20%"}, {"frequency_cm-1": 262, "symmetry": "Ag", "area_percent_of_strongest": 5, "kinetic_energy_and_motion": "Li 53%, O 45%"}, {"frequency_cm-1": 269, "symmetry": "Ag", "area_percent_of_strongest": 3, "kinetic_energy_and_motion": "Li 54%, O 42%"}, {"frequency_cm-1": 272, "symmetry": "Bg", "area_percent_of_strongest": "<1", "kinetic_energy_and_motion": "Li 75%, O 24%"}, {"frequency_cm-1": 281, "symmetry": "Bg", "area_percent_of_strongest": "<1", "kinetic_energy_and_motion": "O 63%, Li 37%"}, {"frequency_cm-1": 285, "symmetry": "Ag", "area_percent_of_strongest": 2, "kinetic_energy_and_motion": "Li 70%, O 29%"}, {"frequency_cm-1": 294, "symmetry": "Bg", "area_percent_of_strongest": 2, "kinetic_energy_and_motion": "O 58%, Li 41%"}, {"frequency_cm-1": 296, "symmetry": "Ag", "area_percent_of_strongest": "<1", "kinetic_energy_and_motion": "O 55%, Li 42%"}, {"frequency_cm-1": 312, "symmetry": "Ag", "area_percent_of_strongest": 5, "kinetic_energy_and_motion": "O 80%, Li 19%"}, {"frequency_cm-1": 313, "symmetry": "Bg", "area_percent_of_strongest": 16, "kinetic_energy_and_motion": "O 73%, Li 26%"}, {"frequency_cm-1": 327, "symmetry": "Bg", "area_percent_of_strongest": 1, "kinetic_energy_and_motion": "Li 56%, O 44%"}, {"frequency_cm-1": 338, "symmetry": "Ag", "area_percent_of_strongest": 12, "kinetic_energy_and_motion": "O 62%, Li 37%"}, {"frequency_cm-1": 349, "symmetry": "Bg", "area_percent_of_strongest": 6, "kinetic_energy_and_motion": "Li 71%, O 29%"}, {"frequency_cm-1": 361, "symmetry": "Ag", "area_percent_of_strongest": 6, "kinetic_energy_and_motion": "Li 60%, O 40%"}, {"frequency_cm-1": 368, "symmetry": "Ag", "area_percent_of_strongest": 2, "kinetic_energy_and_motion": "Li 66%, O 31%"}, {"frequency_cm-1": 374, "symmetry": "Bg", "area_percent_of_strongest": 2, "kinetic_energy_and_motion": "Li 74%, O 26%"}, {"frequency_cm-1": 390, "symmetry": "Ag", "area_percent_of_strongest": 7, "kinetic_energy_and_motion": "Li 74%, O 25%"}, {"frequency_cm-1": 391, "symmetry": "Bg", "area_percent_of_strongest": "<1", "kinetic_energy_and_motion": "Li 74%, O 25%"}, {"frequency_cm-1": 402, "symmetry": "Ag", "area_percent_of_strongest": 1, "kinetic_energy_and_motion": "Li 61%, O 36%"}, {"frequency_cm-1": 414, "symmetry": "Bg", "area_percent_of_strongest": 5, "kinetic_energy_and_motion": "O 58%, Li 41%"}, {"frequency_cm-1": 439, "symmetry": "Bg", "area_percent_of_strongest": 3, "kinetic_energy_and_motion": "O 75%, Li 21%"}, {"frequency_cm-1": 446, "symmetry": "Bg", "area_percent_of_strongest": 3, "kinetic_energy_and_motion": "Li 65%, O 32%"}, {"frequency_cm-1": 455, "symmetry": "Ag", "area_percent_of_strongest": 10, "kinetic_energy_and_motion": "Li 76%, O 20%"}, {"frequency_cm-1": 460, "symmetry": "Ag", "area_percent_of_strongest": 1, "kinetic_energy_and_motion": "Li 79%, O 21%"}, {"frequency_cm-1": 477, "symmetry": "Ag", "area_percent_of_strongest": 4, "kinetic_energy_and_motion": "O 61%, Li 37%"}, {"frequency_cm-1": 493, "symmetry": "Bg", "area_percent_of_strongest": 3, "kinetic_energy_and_motion": "O 90%; stretches Ta–O"}, {"frequency_cm-1": 499, "symmetry": "Ag", "area_percent_of_strongest": 7, "kinetic_energy_and_motion": "O 81%, Li 18%; stretches Ta–O"}, {"frequency_cm-1": 514, "symmetry": "Bg", "area_percent_of_strongest": "<1", "kinetic_energy_and_motion": "Li 55%, O 42%"}, {"frequency_cm-1": 527, "symmetry": "Ag", "area_percent_of_strongest": 3, "kinetic_energy_and_motion": "O 83%, Li 17%; stretches Ta–O"}, {"frequency_cm-1": 595, "symmetry": "Bg", "area_percent_of_strongest": 4, "kinetic_energy_and_motion": "O 82%; stretches Ta–O"}, {"frequency_cm-1": 607, "symmetry": "Ag", "area_percent_of_strongest": 5, "kinetic_energy_and_motion": "O 95%; stretches Ta–O"}, {"frequency_cm-1": 633, "symmetry": "Ag", "area_percent_of_strongest": 19, "kinetic_energy_and_motion": "O 93%; stretches Ta–O"}, {"frequency_cm-1": 673, "symmetry": "Bg", "area_percent_of_strongest": "<1", "kinetic_energy_and_motion": "O 82%; stretches Ta–O"}, {"frequency_cm-1": 703, "symmetry": "Ag", "area_percent_of_strongest": 6, "kinetic_energy_and_motion": "O 85%; stretches Ta–O"}, {"frequency_cm-1": 708, "symmetry": "Bg", "area_percent_of_strongest": "<1", "kinetic_energy_and_motion": "O 87%; stretches Ta–O"}, {"frequency_cm-1": 794, "symmetry": "Bg", "area_percent_of_strongest": "<1", "kinetic_energy_and_motion": "O 95%; stretches Ta–O"}, {"frequency_cm-1": 809, "symmetry": "Ag", "area_percent_of_strongest": 100, "kinetic_energy_and_motion": "O 94%; stretches Ta–O"}], "optical_modes_by_where_symmetry_allows_them": {"Raman": "24Ag + 24Bg", "infrared": "23Au + 22Bu"}, "mean_electronic_permittivity": 3.57}, "ground_state": {"method": "r²SCAN", "program": "dft", "energy_above_hull_meV_per_atom": 0, "magnetic_order": "none"}, "notes_on_the_results": {"notes": ["In the vibration at 809 cm⁻¹, with the largest move of an atom taken as 0.1 Å, the first-order changes of length include +0.01 to +0.11 Å for Ta–O (1.88 to 2.14 Å long, and changing most at 1.88) and −0.09 to +0.02 Å for Li–O (2.04 to 2.44 Å long, and changing most at 2.05).", "A separate calculation of its harmonic spectrum, by frozen waves, found no imaginary mode at its own wavevectors."]}, "run_times": {"this_property": ["r²SCAN DFPT Γ-point phonons, permittivity and Born charges with their ground state (32 atoms, 32 k-points, further k-points of its own for the field's response): 52 s on 16 vCPUs (AMD EPYC).", "r²SCAN DFPT Raman tensors and χ⁽²⁾ with their ground state (32 atoms, 18 k-points, further k-points of its own for the field's response): 51 s on 16 vCPUs (AMD EPYC).", "Together these used 27 vCPU-minutes."]}}